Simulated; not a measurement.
{"material": "amorphous Zr₀.₈Sc₀.₂O₁.₉ on Ge", "family": "amorphous insulators on silicon, germanium and other cubic channels", "design": {"channel": "Ge", "host": "Zr", "guest": "Sc", "share": 0.2, "nitrogen": 0}, "what": "one periodic stack of amorphous Zr₀.₈Sc₀.₂O₁.₉ and Ge(001), with two interfaces", "formula": "Sc8Zr32Ge88O92", "method": "A stack is periodic, with two abrupt interfaces on Ge(001), and has no native oxide, interlayer, hydrogen or fixed charge. The insulator has just enough extra anions to take the electrons of the faces' cut bonds. The insulator was melted and quenched between the faces by the learned potential PET-MAD, with every mass set to 25 u, under restraints that keep the channel whole, its back bonds free of anions, the anions apart and the film unpolarised. Then r²SCAN relaxed it for up to about eight steps at one k-point, with the channel's inner planes held, and lined up the two sides by the potentials at their atoms. The insulator's edges are medians over 6 cells of the glass alone, which PET-MAD quenched and r²SCAN relaxed. They are from PBE0 with 1/ε∞ of exact exchange, in one snapshot of PET-MAD's zero-point and 300 K vibrations. The channel's edges are HSE06's at r²SCAN's lattice, with the valence edge raised as spin–orbit coupling raises r²SCAN's. The code is our DFT code, but for the channel's lattice and spin–orbit shift and the glass's ε∞, which are VASP's.", "check_against_measurements": {"summary": "This method failed its check, against internal photoemission from one group on 12 channels and photoemission from seven groups on silicon. Between channels, a change in the insulator's conduction edge over the channel's valence edge was 0.68 eV off (root mean square), where 0.5 was allowed and predicting no change gives 0.70. A change of insulator was 0.69 eV off for electrons, against 0.64, and 0.87 for holes, against 0.92. Without silica, both were about twice as far off as predicting no change. Against internal photoemission, the conduction edges of insulators other than silica lay 0.5 eV too low on silicon, on average, and 0.5 eV too high on germanium. Barriers for holes were 0.7 eV too high on average, and Al₂O₃'s and HfO₂'s on silicon 0.9 to 2.3 eV too high. Nine of the alloy channels weren't compared, SiGe among them. The channel's gap, which the barrier for electrons subtracts, is unchecked, as are the density, the permittivity and the bonds.", "properties": {}}, "caveats": ["The potential feels no long-range field, and it sets where the ions near the interface end up, and so the interface's dipole. Melting eight pairs again in r²SCAN moved their mean barriers by up to 0.7 eV, and the standard errors leave that out.", "A stack has a gap if r²SCAN gives it over 0.3 eV at its one k-point. The others are averaged in, and the mean is unsound if they are the majority.", "By our own rule, a cell is partly crystallised if its cations' strongest Bragg peak is over half a perfect crystal's. Glassy ones have 0.15 to 0.4 of it, and some lie between.", "The hybrid's gaps of these glasses can miss those of real films by about 2 eV either way. Silica's is 9.9 eV against a measured 8.9 (Afanas'ev and Stesmans, 2000)."], "this_stack": {"electron_barrier_ev": 2.423, "hole_barrier_ev": 2.683, "r2scan_gap_at_one_k_point_ev": 0.911}, "mean_of_all_stacks": {"electron_barrier_ev": 2.372, "hole_barrier_ev": 2.735, "percent_with_a_gap": 100.0}, "partly_crystallised": false, "strongest_bragg_peak_of_the_cations": 0.235, "mean_atom_of_the_channel_faces": {"bonds_to_insulator_anions": 2.0, "bonds_to_insulator_cations": 0.0, "bonds_along_the_face": 0.0, "share_with_under_four_bonds": 0.0}, "largest_force_left_ev_angstrom": 0.054, "quench_ps": 13.8, "structure_from_learned_potential": {"lattice_angstrom": [[11.361, 0.0, 0.0], [0.0, 11.361, 0.0], [0.0, 0.0, 30.019]], "sites_fractional": [["Ge", 0.0123, 0.0159, 0.4721], ["Ge", 0.2251, 0.2208, 0.4816], ["Ge", 0.0052, 0.5246, 0.4786], ["Ge", 0.2348, 0.722, 0.4772], ["Ge", 0.5151, 0.0257, 0.4775], ["Ge", 0.7352, 0.2322, 0.4688], ["Ge", 0.5012, 0.4837, 0.4816], ["Ge", 0.7589, 0.7207, 0.4707], ["Ge", 0.1235, 0.3754, 0.4348], ["Ge", 0.3718, 0.1273, 0.4275], ["Ge", 0.1351, 0.8747, 0.4287], ["Ge", 0.3746, 0.6083, 0.4299], ["Ge", 0.6312, 0.3838, 0.4263], ["Ge", 0.8712, 0.1178, 0.4236], ["Ge", 0.6254, 0.8686, 0.4337], ["Ge", 0.8858, 0.6191, 0.4195], ["Ge", 0.0002, 0.2531, 0.3816], ["Ge", 0.2526, 0.0007, 0.3794], ["Ge", 0.0074, 0.7562, 0.3787], ["Ge", 0.2456, 0.4931, 0.381], ["Ge", 0.5001, 0.2553, 0.3806], ["Ge", 0.7439, 0.9908, 0.3798], ["Ge", 0.4962, 0.7473, 0.3833], ["Ge", 0.7524, 0.5, 0.3767], ["Ge", 0.125, 0.125, 0.3312], ["Ge", 0.375, 0.375, 0.3312], ["Ge", 0.125, 0.625, 0.3312], ["Ge", 0.375, 0.875, 0.3312], ["Ge", 0.625, 0.125, 0.3312], ["Ge", 0.875, 0.375, 0.3312], ["Ge", 0.625, 0.625, 0.3312], ["Ge", 0.875, 0.875, 0.3312], ["Ge", 0.0, 0.0, 0.2838], ["Ge", 0.25, 0.25, 0.2838], ["Ge", 0.0, 0.5, 0.2838], ["Ge", 0.25, 0.75, 0.2838], ["Ge", 0.5, 0.0, 0.2838], ["Ge", 0.75, 0.25, 0.2838], ["Ge", 0.5, 0.5, 0.2838], ["Ge", 0.75, 0.75, 0.2838], ["Ge", 0.125, 0.375, 0.2365], ["Ge", 0.375, 0.125, 0.2365], ["Ge", 0.125, 0.875, 0.2365], ["Ge", 0.375, 0.625, 0.2365], ["Ge", 0.625, 0.375, 0.2365], ["Ge", 0.875, 0.125, 0.2365], ["Ge", 0.625, 0.875, 0.2365], ["Ge", 0.875, 0.625, 0.2365], ["Ge", 0.0, 0.25, 0.1892], ["Ge", 0.25, 0.0, 0.1892], ["Ge", 0.0, 0.75, 0.1892], ["Ge", 0.25, 0.5, 0.1892], ["Ge", 0.5, 0.25, 0.1892], ["Ge", 0.75, 0.0, 0.1892], ["Ge", 0.5, 0.75, 0.1892], ["Ge", 0.75, 0.5, 0.1892], ["Ge", 0.125, 0.125, 0.1419], ["Ge", 0.375, 0.375, 0.1419], ["Ge", 0.125, 0.625, 0.1419], ["Ge", 0.375, 0.875, 0.1419], ["Ge", 0.625, 0.125, 0.1419], ["Ge", 0.875, 0.375, 0.1419], ["Ge", 0.625, 0.625, 0.1419], ["Ge", 0.875, 0.875, 0.1419], ["Ge", 0.999, 0.0018, 0.091], ["Ge", 0.254, 0.2499, 0.0944], ["Ge", 0.0062, 0.4961, 0.0946], ["Ge", 0.2466, 0.7521, 0.0933], ["Ge", 0.5062, 0.9962, 0.0969], ["Ge", 0.7521, 0.2528, 0.0937], ["Ge", 0.5035, 0.5002, 0.0917], ["Ge", 0.7555, 0.7488, 0.0927], ["Ge", 0.1437, 0.3846, 0.0461], ["Ge", 0.3838, 0.1218, 0.0524], ["Ge", 0.1268, 0.8782, 0.0426], ["Ge", 0.378, 0.6319, 0.0466], ["Ge", 0.6381, 0.3807, 0.0436], ["Ge", 0.8765, 0.1347, 0.0437], ["Ge", 0.6357, 0.8848, 0.0477], ["Ge", 0.8851, 0.6214, 0.0477], ["Ge", 0.0048, 0.2752, 0.001], ["Ge", 0.2828, 0.9882, 0.0017], ["Ge", 0.0181, 0.7291, 0.9975], ["Ge", 0.2451, 0.5285, 0.9937], ["Ge", 0.5129, 0.2377, 0.0058], ["Ge", 0.726, 0.0348, 0.9963], ["Ge", 0.4896, 0.7795, 0.0053], ["Ge", 0.7887, 0.4868, 0.9947], ["O", 0.7701, 0.8385, 0.6609], ["O", 0.2802, 0.9112, 0.6732], ["O", 0.6483, 0.1938, 0.7513], ["Zr", 0.9957, 0.6605, 0.7562], ["O", 0.2879, 0.2696, 0.8789], ["Zr", 0.3108, 0.1128, 0.787], ["O", 0.0123, 0.1314, 0.7128], ["O", 0.4714, 0.3596, 0.6987], ["O", 0.1632, 0.1232, 0.6226], ["O", 0.5186, 0.5049, 0.9017], ["Zr", 0.0224, 0.072, 0.5817], ["O", 0.9619, 0.9664, 0.5252], ["O", 0.4509, 0.3385, 0.4938], ["O", 0.7611, 0.55, 0.9419], ["O", 0.1421, 0.6453, 0.9735], ["O", 0.6772, 0.6931, 0.5956], ["O", 0.4949, 0.5266, 0.7572], ["Zr", 0.1989, 0.6381, 0.8967], ["O", 0.6559, 0.4066, 0.8184], ["Zr", 0.8212, 0.2354, 0.7172], ["Zr", 0.5967, 0.8203, 0.6285], ["O", 0.2536, 0.4506, 0.7604], ["Zr", 0.1447, 0.4104, 0.812], ["Zr", 0.5623, 0.303, 0.6383], ["O", 0.048, 0.2726, 0.5751], ["O", 0.7572, 0.316, 0.9306], ["O", 0.9265, 0.0201, 0.8039], ["O", 0.1683, 0.6596, 0.7728], ["Sc", 0.821, 0.4525, 0.7934], ["Zr", 0.6709, 0.425, 0.8872], ["O", 0.2349, 0.4726, 0.5721], ["O", 0.3832, 0.5448, 0.6371], ["O", 0.656, 0.961, 0.5961], ["O", 0.0786, 0.6783, 0.695], ["O", 0.0022, 0.4932, 0.7849], ["Zr", 0.6097, 0.0191, 0.7411], ["O", 0.0285, 0.5995, 0.8886], ["O", 0.9246, 0.4047, 0.9796], ["O", 0.6915, 0.0353, 0.8518], ["O", 0.6783, 0.8643, 0.7735], ["O", 0.6107, 0.1378, 0.9756], ["Zr", 0.9589, 0.9754, 0.7414], ["O", 0.8103, 0.6295, 0.7743], ["O", 0.0481, 0.8307, 0.7797], ["O", 0.2393, 0.0565, 0.9524], ["O", 0.0695, 0.0625, 0.8673], ["O", 0.9351, 0.4944, 0.5291], ["Zr", 0.2726, 0.8543, 0.6112], ["Zr", 0.3498, 0.6062, 0.5744], ["O", 0.1886, 0.9943, 0.7557], ["O", 0.2785, 0.7457, 0.533], ["Zr", 0.3428, 0.6094, 0.7849], ["O", 0.3994, 0.2613, 0.6081], ["O", 0.8011, 0.0442, 0.7143], ["Zr", 0.9444, 0.7885, 0.6568], ["O", 0.5894, 0.7016, 0.6884], ["O", 0.2771, 0.2388, 0.5369], ["O", 0.2799, 0.4966, 0.9375], ["Zr", 0.8786, 0.3211, 0.5722], ["O", 0.0679, 0.9036, 0.6912], ["O", 0.2942, 0.1593, 0.7139], ["Zr", 0.4909, 0.5548, 0.6895], ["Sc", 0.0304, 0.8959, 0.8431], ["O", 0.0523, 0.2388, 0.9461], ["Zr", 0.5218, 0.6851, 0.8968], ["O", 0.6841, 0.1922, 0.6616], ["O", 0.7727, 0.0169, 0.9416], ["O", 0.5627, 0.7169, 0.961], ["O", 0.8125, 0.4703, 0.5987], ["O", 0.4721, 0.5512, 0.5331], ["O", 0.822, 0.2835, 0.5123], ["Zr", 0.3512, 0.8534, 0.8493], ["O", 0.4329, 0.7809, 0.6022], ["O", 0.2102, 0.3889, 0.6633], ["O", 0.6183, 0.1443, 0.4931], ["Zr", 0.7624, 0.0309, 0.6389], ["Zr", 0.9804, 0.1825, 0.8234], ["Sc", 0.306, 0.3284, 0.7185], ["Zr", 0.6985, 0.8665, 0.842], ["O", 0.3938, 0.8899, 0.9838], ["O", 0.1084, 0.1207, 0.4986], ["O", 0.1525, 0.2334, 0.7935], ["O", 0.9273, 0.7535, 0.9515], ["O", 0.6175, 0.4683, 0.6499], ["O", 0.6119, 0.2818, 0.5752], ["O", 0.2098, 0.696, 0.6184], ["Zr", 0.7029, 0.1508, 0.9021], ["O", 0.8562, 0.2083, 0.8712], ["O", 0.3488, 0.7415, 0.9076], ["O", 0.8526, 0.6289, 0.6859], ["O", 0.4387, 0.6683, 0.8346], ["O", 0.4139, 0.3073, 0.9709], ["O", 0.8768, 0.8178, 0.8596], ["Zr", 0.5618, 0.3464, 0.7658], ["O", 0.5666, 0.2721, 0.8893], ["O", 0.0914, 0.6583, 0.4952], ["O", 0.695, 0.6056, 0.5027], ["O", 0.3318, 0.6539, 0.7114], ["Sc", 0.2164, 0.5749, 0.6684], ["O", 0.4569, 0.0251, 0.7704], ["Zr", 0.2179, 0.3146, 0.5993], ["O", 0.5302, 0.8598, 0.8672], ["Sc", 0.7909, 0.4737, 0.6671], ["O", 0.8621, 0.7546, 0.5145], ["O", 0.3334, 0.808, 0.7834], ["O", 0.1721, 0.7996, 0.8633], ["Sc", 0.4064, 0.3623, 0.9098], ["O", 0.9343, 0.9627, 0.6256], ["O", 0.2484, 0.5302, 0.8449], ["Zr", 0.7989, 0.6191, 0.5606], ["Zr", 0.2097, 0.8174, 0.7356], ["O", 0.4437, 0.0451, 0.5295], ["O", 0.8866, 0.2806, 0.7787], ["O", 0.8921, 0.811, 0.7275], ["Zr", 0.7346, 0.7336, 0.7261], ["O", 0.944, 0.7125, 0.5944], ["O", 0.1283, 0.9118, 0.5783], ["O", 0.8401, 0.4759, 0.8648], ["O", 0.4078, 0.2712, 0.7806], ["Sc", 0.0211, 0.7942, 0.5435], ["Zr", 0.179, 0.1568, 0.9041], ["Zr", 0.167, 0.0674, 0.6869], ["O", 0.858, 0.1494, 0.5936], ["O", 0.5876, 0.9588, 0.6811], ["Sc", 0.9253, 0.35, 0.9074], ["O", 0.6931, 0.6928, 0.8727], ["Zr", 0.8662, 0.6616, 0.8981], ["Zr", 0.469, 0.2218, 0.5436], ["O", 0.7322, 0.4051, 0.7305], ["O", 0.3037, 0.0253, 0.8468], ["O", 0.0543, 0.3208, 0.8626], ["O", 0.8847, 0.328, 0.6671]]}, "structure_after_r2scan": {"lattice_angstrom": [[11.361, 0.0, 0.0], [0.0, 11.361, 0.0], [0.0, 0.0, 30.019]], "sites_fractional": [["Ge", 0.0092, 0.0153, 0.4681], ["Ge", 0.2218, 0.2196, 0.4769], ["Ge", 0.0005, 0.5293, 0.4747], ["Ge", 0.2304, 0.7231, 0.4753], ["Ge", 0.512, 0.0255, 0.4737], ["Ge", 0.7356, 0.2304, 0.47], ["Ge", 0.4958, 0.4782, 0.4779], ["Ge", 0.7463, 0.719, 0.4677], ["Ge", 0.1209, 0.3776, 0.4338], ["Ge", 0.3715, 0.129, 0.4252], ["Ge", 0.1342, 0.8756, 0.4275], ["Ge", 0.3703, 0.6076, 0.429], ["Ge", 0.6335, 0.3822, 0.4271], ["Ge", 0.8681, 0.1197, 0.4225], ["Ge", 0.6199, 0.8684, 0.4319], ["Ge", 0.8805, 0.6246, 0.4177], ["Ge", 0.9993, 0.2532, 0.3805], ["Ge", 0.2528, 0.001, 0.3779], ["Ge", 0.0072, 0.7564, 0.3772], ["Ge", 0.2441, 0.4926, 0.3796], ["Ge", 0.5019, 0.2562, 0.3796], ["Ge", 0.7426, 0.9907, 0.3788], ["Ge", 0.4933, 0.7454, 0.3818], ["Ge", 0.7512, 0.4989, 0.3759], ["Ge", 0.125, 0.125, 0.3312], ["Ge", 0.375, 0.375, 0.3312], ["Ge", 0.125, 0.625, 0.3312], ["Ge", 0.375, 0.875, 0.3312], ["Ge", 0.625, 0.125, 0.3312], ["Ge", 0.875, 0.375, 0.3312], ["Ge", 0.625, 0.625, 0.3312], ["Ge", 0.875, 0.875, 0.3312], ["Ge", 0.0, 0.0, 0.2838], ["Ge", 0.25, 0.25, 0.2838], ["Ge", 0.0, 0.5, 0.2838], ["Ge", 0.25, 0.75, 0.2838], ["Ge", 0.5, 0.0, 0.2838], ["Ge", 0.75, 0.25, 0.2838], ["Ge", 0.5, 0.5, 0.2838], ["Ge", 0.75, 0.75, 0.2838], ["Ge", 0.125, 0.375, 0.2365], ["Ge", 0.375, 0.125, 0.2365], ["Ge", 0.125, 0.875, 0.2365], ["Ge", 0.375, 0.625, 0.2365], ["Ge", 0.625, 0.375, 0.2365], ["Ge", 0.875, 0.125, 0.2365], ["Ge", 0.625, 0.875, 0.2365], ["Ge", 0.875, 0.625, 0.2365], ["Ge", 0.0, 0.25, 0.1892], ["Ge", 0.25, 0.0, 0.1892], ["Ge", 0.0, 0.75, 0.1892], ["Ge", 0.25, 0.5, 0.1892], ["Ge", 0.5, 0.25, 0.1892], ["Ge", 0.75, 0.0, 0.1892], ["Ge", 0.5, 0.75, 0.1892], ["Ge", 0.75, 0.5, 0.1892], ["Ge", 0.125, 0.125, 0.1419], ["Ge", 0.375, 0.375, 0.1419], ["Ge", 0.125, 0.625, 0.1419], ["Ge", 0.375, 0.875, 0.1419], ["Ge", 0.625, 0.125, 0.1419], ["Ge", 0.875, 0.375, 0.1419], ["Ge", 0.625, 0.625, 0.1419], ["Ge", 0.875, 0.875, 0.1419], ["Ge", 0.9987, 0.0004, 0.092], ["Ge", 0.2522, 0.25, 0.0949], ["Ge", 0.0029, 0.4978, 0.0945], ["Ge", 0.2444, 0.7509, 0.0932], ["Ge", 0.5036, 0.9964, 0.0969], ["Ge", 0.7498, 0.2545, 0.0949], ["Ge", 0.5012, 0.5013, 0.0922], ["Ge", 0.7521, 0.7508, 0.0933], ["Ge", 0.1365, 0.3797, 0.046], ["Ge", 0.3765, 0.1179, 0.0522], ["Ge", 0.1205, 0.8737, 0.0421], ["Ge", 0.3731, 0.629, 0.0457], ["Ge", 0.6316, 0.3782, 0.0443], ["Ge", 0.8719, 0.1323, 0.0461], ["Ge", 0.6276, 0.8802, 0.0466], ["Ge", 0.8777, 0.622, 0.0473], ["Ge", 0.9913, 0.2742, 0.0027], ["Ge", 0.2727, 0.9852, 0.0016], ["Ge", 0.0111, 0.7233, 0.9961], ["Ge", 0.2381, 0.5214, 0.9946], ["Ge", 0.509, 0.2323, 0.0076], ["Ge", 0.7233, 0.0337, 0.9997], ["Ge", 0.4784, 0.7787, 0.0033], ["Ge", 0.7791, 0.4851, 0.9963], ["O", 0.7587, 0.8151, 0.6577], ["O", 0.2634, 0.8914, 0.6684], ["O", 0.636, 0.1745, 0.7488], ["Zr", 0.9765, 0.6405, 0.7514], ["O", 0.2756, 0.2463, 0.8819], ["Zr", 0.2903, 0.0909, 0.783], ["O", 0.9959, 0.1137, 0.7058], ["O", 0.4555, 0.3392, 0.6964], ["O", 0.1551, 0.1025, 0.6179], ["O", 0.5066, 0.4871, 0.9012], ["Zr", 0.0094, 0.0544, 0.5789], ["O", 0.9523, 0.9653, 0.5201], ["O", 0.4457, 0.3304, 0.4892], ["O", 0.7513, 0.5423, 0.9426], ["O", 0.1344, 0.6357, 0.9744], ["O", 0.6637, 0.6686, 0.5928], ["O", 0.4751, 0.5034, 0.7553], ["Zr", 0.1758, 0.6122, 0.8971], ["O", 0.6389, 0.3828, 0.8163], ["Zr", 0.8053, 0.2148, 0.7137], ["Zr", 0.5851, 0.7946, 0.6256], ["O", 0.2361, 0.4258, 0.7603], ["Zr", 0.1217, 0.3897, 0.8095], ["Zr", 0.5474, 0.2809, 0.6367], ["O", 0.0322, 0.2559, 0.5759], ["O", 0.7515, 0.3107, 0.9299], ["O", 0.9143, 0.0013, 0.8011], ["O", 0.1477, 0.6342, 0.7682], ["Sc", 0.8011, 0.4342, 0.7898], ["Zr", 0.6572, 0.4066, 0.8852], ["O", 0.2229, 0.4605, 0.5711], ["O", 0.3738, 0.532, 0.6335], ["O", 0.643, 0.9371, 0.5936], ["O", 0.0684, 0.6634, 0.6907], ["O", 0.9805, 0.4755, 0.7826], ["Zr", 0.5935, 0.0003, 0.7375], ["O", 0.0058, 0.5467, 0.8988], ["O", 0.9113, 0.4019, 0.9824], ["O", 0.6824, 0.0085, 0.8588], ["O", 0.6617, 0.8502, 0.7722], ["O", 0.6066, 0.1321, 0.9778], ["Zr", 0.949, 0.9587, 0.7382], ["O", 0.7891, 0.6128, 0.7715], ["O", 0.0365, 0.8115, 0.7758], ["O", 0.2168, 0.0529, 0.9539], ["O", 0.0501, 0.0453, 0.8677], ["O", 0.9249, 0.4991, 0.5231], ["Zr", 0.2618, 0.8412, 0.6051], ["Zr", 0.3421, 0.5931, 0.5709], ["O", 0.1688, 0.9752, 0.7502], ["O", 0.2855, 0.7384, 0.5298], ["Zr", 0.3216, 0.5858, 0.7819], ["O", 0.3875, 0.2454, 0.6049], ["O", 0.7878, 0.0246, 0.7118], ["Zr", 0.9326, 0.7673, 0.6535], ["O", 0.5803, 0.6756, 0.6862], ["O", 0.27, 0.2351, 0.5329], ["O", 0.2676, 0.4809, 0.9386], ["Zr", 0.8608, 0.2986, 0.5794], ["O", 0.0512, 0.8857, 0.6867], ["O", 0.2746, 0.1433, 0.7106], ["Zr", 0.476, 0.5338, 0.6876], ["Sc", 0.0158, 0.8785, 0.8403], ["O", 0.0323, 0.2385, 0.9471], ["Zr", 0.5011, 0.6667, 0.8954], ["O", 0.6634, 0.1634, 0.6596], ["O", 0.7778, 0.0178, 0.946], ["O", 0.5439, 0.712, 0.958], ["O", 0.8051, 0.4615, 0.5968], ["O", 0.4654, 0.5338, 0.5315], ["O", 0.8135, 0.2746, 0.5168], ["Zr", 0.3281, 0.8247, 0.846], ["O", 0.4214, 0.7625, 0.6001], ["O", 0.1979, 0.3745, 0.6598], ["O", 0.6151, 0.1412, 0.4905], ["Zr", 0.7493, 0.0051, 0.6366], ["Zr", 0.9589, 0.1634, 0.8235], ["Sc", 0.2883, 0.3113, 0.7154], ["Zr", 0.6812, 0.8457, 0.8413], ["O", 0.3827, 0.8884, 0.9813], ["O", 0.1054, 0.1203, 0.4932], ["O", 0.133, 0.2115, 0.7928], ["O", 0.9285, 0.7432, 0.9473], ["O", 0.6029, 0.4464, 0.6481], ["O", 0.6028, 0.2711, 0.5741], ["O", 0.1979, 0.6837, 0.6127], ["Zr", 0.6972, 0.1391, 0.9045], ["O", 0.8336, 0.2038, 0.8674], ["O", 0.3272, 0.7183, 0.9059], ["O", 0.8474, 0.6094, 0.6869], ["O", 0.4147, 0.6415, 0.8332], ["O", 0.4092, 0.3006, 0.9726], ["O", 0.8651, 0.7928, 0.8557], ["Zr", 0.5438, 0.3241, 0.7638], ["O", 0.5564, 0.2542, 0.8909], ["O", 0.085, 0.6634, 0.4931], ["O", 0.6811, 0.5997, 0.4971], ["O", 0.3146, 0.6286, 0.7083], ["Sc", 0.2033, 0.5596, 0.6613], ["O", 0.4384, 0.008, 0.764], ["Zr", 0.2058, 0.2995, 0.5955], ["O", 0.5076, 0.8359, 0.8616], ["Sc", 0.7741, 0.4618, 0.6642], ["O", 0.8419, 0.7535, 0.5133], ["O", 0.3127, 0.782, 0.7798], ["O", 0.1451, 0.7668, 0.8614], ["Sc", 0.3947, 0.3439, 0.9109], ["O", 0.9227, 0.9364, 0.6193], ["O", 0.2202, 0.5089, 0.8443], ["Zr", 0.7885, 0.6034, 0.5555], ["Zr", 0.1915, 0.7947, 0.731], ["O", 0.4398, 0.0399, 0.5256], ["O", 0.874, 0.2598, 0.7746], ["O", 0.8775, 0.7962, 0.7254], ["Zr", 0.7192, 0.7225, 0.725], ["O", 0.9305, 0.6961, 0.5908], ["O", 0.1185, 0.8981, 0.5711], ["O", 0.8195, 0.4683, 0.8612], ["O", 0.3914, 0.2493, 0.7783], ["Sc", 0.0007, 0.7877, 0.5402], ["Zr", 0.1506, 0.1505, 0.9055], ["Zr", 0.1531, 0.0471, 0.682], ["O", 0.8428, 0.125, 0.5942], ["O", 0.5763, 0.9287, 0.6793], ["Sc", 0.9184, 0.3607, 0.9069], ["O", 0.6768, 0.68, 0.8745], ["Zr", 0.8523, 0.6453, 0.8977], ["Zr", 0.4614, 0.2162, 0.5397], ["O", 0.7195, 0.3856, 0.7276], ["O", 0.2807, 0.9929, 0.8394], ["O", 0.0407, 0.2998, 0.8629], ["O", 0.857, 0.3069, 0.6588]]}, "definitions": "The barrier for holes is the channel's valence edge less the insulator's, and that for electrons is the insulator's conduction edge less the channel's. By our own rule, the glass's valence edge passes over one filled level for every 20 anions, which in oxides usually puts it 0.2 to 0.7 eV under the highest, and with nitrogen can put it further. Its conduction edge passes over up to as many empty levels that are spread over fewer than ten atoms.", "run_times": ["r²SCAN and HSE06 on the channel's crystal in our DFT code (8 atoms): 44 s on 16 vCPUs (Intel Xeon).", "melt, quench and vibrations of the glass with PET-MAD, 6 runs (87 atoms): 1,671 to 1,768 s each on 4 vCPUs (AMD EPYC).", "r²SCAN relaxation of the glass in our DFT code, 6 runs (87 atoms): 64 to 250 s each on 16 vCPUs (AMD EPYC, Intel Xeon).", "levels of the glass in our DFT code, once with HSE06 and twice with dielectric-dependent PBE0, 6 runs (87 atoms): 143 to 413 s each on 16 vCPUs (AMD EPYC).", "melt and quench of the insulator on the channel with PET-MAD, 10 runs (220 atoms): 572 to 1,287 s each on 16 vCPUs (AMD EPYC, Intel Xeon).", "r²SCAN relaxation of the stack in our DFT code, 10 runs (220 atoms): 162 to 373 s each on 16 vCPUs (AMD EPYC, Intel Xeon)."]}